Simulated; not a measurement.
{"formula": "Ca2OBrF", "space_group": "C2/m", "property": "band gap", "method": {"name": "HSE06, without phonons or spin–orbit coupling, but for the values that name the coupling", "program": "dft", "known_error": "In our tests on crystals other than halides to which it gave 4 to 6 eV, HSE06 missed 14 measured band gaps by 0.4 eV on average, nearly always too narrow, and 28 edges of absorption by as much, either way."}, "notes": ["HSE06's band edges were sought on its k-mesh, at points where the ground state's bands lie at or near their edges, and where its own levels pointed to a narrower gap. So a place that symmetry doesn't fix is usually taken from those bands, and is only rough.", "Coordinates of k are in the reciprocal axes of the conventional cell."], "values": {"band_gap_eV": 5.16, "gap_type": "indirect", "valence_top_at": "near k = (1, 0.38, 0)", "conduction_bottom_at": "Γ", "least_direct_gap_eV": 5.26, "least_direct_gap_at": "Γ", "band_gap_with_spin_orbit_eV": 5.16}, "structure": {"cell": {"a": 13.013, "b": 3.936, "c": 9.512, "beta": 126.49}, "sites": [["Ca", "4i", 0.0585, 0, 0.3001], ["Ca", "4i", 0.3221, 0, 0.9426], ["O", "4i", 0.137, 0, 0.9175], ["Br", "4i", 0.3283, 0, 0.3953], ["F", "4i", 0.4357, 0, 0.8172]], "relaxed_in": "r²SCAN", "starting_structure": "a calculated one from the Alexandria database"}, "ground_state": {"method": "r²SCAN", "program": "dft", "energy_above_hull_meV_per_atom": 60, "band_gap_eV": 4.34, "magnetic_order": "none"}, "notes_on_the_results": {"notes": ["Spin–orbit coupling doesn't change the gap in r²SCAN on this structure, and so is taken not to change HSE06's."]}, "run_times": {"this_property": ["HSE06 single point with band energies (10 atoms, 30 k-points, bands at 6 k-points): 12 s on 16 vCPUs (Intel Xeon).", "r²SCAN+SOC single point with band energies (10 atoms, 48 k-points, with a search for the band edges over many further k-points): 12 s on 16 vCPUs (Intel Xeon).", "Together these used 6.4 vCPU-minutes.", "Of these, the runs added for a study of the band edges with spin–orbit coupling (methods run: r²SCAN+SOC) used 3.2 vCPU-minutes.", "A calculation may also rest on runs that weren't added for it."]}}